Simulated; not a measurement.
{"formula": "HfZr14Ti", "space_group": "Amm2", "property": "magnetic ground state among collinear orders", "method": {"name": "r²SCAN", "program": "dft", "known_error": "On metals with no moment on V to Ni or in an f shell in our tests, it told rightly whether a magnet has a net moment or is an antiferromagnet in 4 of 7, gave moments to 7 of 18 that have no magnetic order, and made weak magnets' moments several times too large. Its competing phases and elements may have used any of our builds. Put on one zero, their energies agreed within 0.13 meV per atom in nine of ten, but about one magnetic run in fifty ended in another state."}, "notes": ["The moments are spins alone, and a site's is that within a sphere whose radius is about 0.4 of its atom's shortest bond.", "A label such as Zr1 counts that element's sites, in the structure's order.", "The values with spin–orbit coupling rest on a further run, with no atom moved and the spins started along c. All the others leave it out.", "The polarisation is averaged over about 0.1 eV.", "r²SCAN can give a metal moments that are too large, or that the real one lacks, and can choose the wrong order."], "caution": "Some of these results are doubtful; see the notes after them.", "values": {"magnetic_order": "ferromagnetic", "kind_of_order_is_decided_in_this_method": true, "net_moment_μB_per_formula_unit": 0.98, "magnetisation_T": 0.031, "site_moments_μB": {"Zr1": 0.04, "Zr2": -0.06, "Zr3": -0.13, "Zr4": 0.04, "Zr6": 0.04, "Ti": 0.9}, "spin_polarisation_at_fermi_level_percent": 3, "with_spin_orbit": {"sizes_of_spin_moments_μB": {"Ti": 0.89}, "net_spin_moment_μB_per_formula_unit": 0.92}, "without_it_on_the_same_k_points": {"sizes_of_spin_moments_μB": {"Ti": 0.89}, "net_spin_moment_μB_per_formula_unit": 0.92}, "list_of_orders": [{"order": "parallel spins", "energy_meV_per_magnetic_atom": 0}, {"order": "spins opposed in none of the Ti–Ti pairs at 6.22 Å and all at 9.80 Å", "energy_meV_per_magnetic_atom": 4.2}, {"order": "spins opposed in all of the Ti–Ti pairs at 6.22 Å and all at 9.80 Å", "energy_meV_per_magnetic_atom": 12.9}, {"order": "spins opposed in half of the Ti–Ti pairs at 6.22 Å and all at 9.80 Å", "energy_meV_per_magnetic_atom": 14.4}]}, "structure": {"cell": {"a": 9.8, "b": 7.643, "c": 9.815}, "sites": [["Hf", "2a", 0, 0, 0], ["Zr", "2b", 0.5, 0, 0.016], ["Zr", "2b", 0.5, 0, 0.5768], ["Zr", "4c", 0.2358, 0, 0.2284], ["Zr", "4c", 0.2617, 0, 0.7883], ["Zr", "4d", 0, 0.2136, 0.7253], ["Zr", "4e", 0.5, 0.2087, 0.2938], ["Zr", "8f", 0.2423, 0.2136, 0.5083], ["Ti", "2a", 0, 0, 0.444]], "relaxed_in": "r²SCAN", "starting_structure": "a calculated one from the Alexandria database"}, "ground_state": {"method": "r²SCAN", "program": "dft", "energy_above_hull_meV_per_atom": 73}, "notes_on_the_results": {"notes": ["By their coarse meshes of k-points, the list's energies can be several meV off.", "This is the lowest state found from eight collinear starts. The list's distances and energies, per Ti, are from rougher runs with fewer k-points, on the structure relaxed from parallel spins. With the full k-points, and relaxed only where that promised a gain, the best other state lies 5.1 meV per Ti higher. The list leaves out further states, from +14.6 up."]}}